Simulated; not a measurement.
{"formula": "Mn12SiP3", "space_group": "P1", "property": "magnetic ground state among collinear orders", "method": {"name": "r²SCAN", "program": "dft", "known_error": "On metals of V to Ni other than oxides and halides in our tests, it told rightly whether a magnet has a net moment or is an antiferromagnet in 82 of 96, made strong magnets' net moments 14% too large on average, and gave moments to 13 of 22 that have no magnetic order. Its competing phases and elements may have used any of our builds. Put on one zero, their energies agreed within 0.13 meV per atom in nine of ten, but about one magnetic run in fifty ended in another state."}, "notes": ["The moments are spins alone, and a site's is that within a sphere whose radius is about 0.4 of its atom's shortest bond.", "A label such as Mn1 counts that element's sites, in the structure's order.", "Plain r²SCAN's moments in the antiferromagnetic metals that we tested were about right where the measured ones are large, but 1 to 2 μB too high where those are about 2 μB or less. Plain r²SCAN also gives moments, small or large, to many metals that have no magnetic order.", "r²SCAN's large moments on Mn made several metals' volumes over 5% too large in our tests."], "caution": "Some of these results are doubtful; see the notes after them.", "structure": {"cell": {"a": 4.722, "b": 7.069, "c": 7.102, "alpha": 83.6, "beta": 70.79, "gamma": 70.12}, "sites": [["Mn", "1a", 0, 0, 0], ["Mn", "1a", 0.0077, 0.2901, 0.224], ["Mn", "1a", 0.1249, 0.1424, 0.5841], ["Mn", "1a", 0.2855, 0.7688, 0.6362], ["Mn", "1a", 0.3172, 0.5706, 0.281], ["Mn", "1a", 0.4294, 0.9199, 0.2203], ["Mn", "1a", 0.5502, 0.347, 0.5618], ["Mn", "1a", 0.5936, 0.3537, 0.9428], ["Mn", "1a", 0.6454, 0.9815, 0.7988], ["Mn", "1a", 0.8507, 0.9333, 0.4216], ["Mn", "1a", 0.8902, 0.5694, 0.6558], ["Mn", "1a", 0.9452, 0.6295, 1.0041], ["Si", "1a", 0.1617, 0.2936, 0.8573], ["P", "1a", 0.4362, 0.7155, 0.9501], ["P", "1a", 0.5351, 0.2032, 0.2666], ["P", "1a", 0.7429, 0.6253, 0.3634]], "relaxed_in": "r²SCAN", "starting_structure": "a calculated one from the Materials Project"}, "values": {"magnetic_order": "antiferromagnetic", "kind_of_order_is_decided_in_this_method": true, "net_moment_μB_per_formula_unit": 0.0, "site_moments_μB": {"Mn1": [2.9, -2.9], "Mn2": [3.11, -3.11], "Mn3": [3.34, -3.34], "Mn4": [3.32, -3.32], "Mn5": [3.19, -3.19], "Mn6": [3.02, -3.02], "Mn7": [3.2, -3.2], "Mn8": [2.97, -2.97], "Mn9": [3.38, -3.38], "Mn10": [3.39, -3.39], "Mn11": [3.2, -3.2], "Mn12": [3.07, -3.07], "Si": [0.09, -0.09], "P1": [0.03, -0.03], "P3": [0.05, -0.05]}, "list_of_orders": [{"order": "the ground state's order (spins opposed in all of the Mn3–Mn4 pairs at 2.60 Å, none of the Mn11–Mn4 pairs at 2.64 Å, none of the Mn3–Mn7 pairs at 2.65 Å and all of the Mn12–Mn6 pairs at 2.70 Å)", "energy_meV_per_magnetic_atom": -35}, {"order": "spins opposed in all of the Mn3–Mn4 pairs at 2.60 Å, all of the Mn11–Mn4 pairs at 2.64 Å, all of the Mn3–Mn7 pairs at 2.65 Å and all of the Mn12–Mn6 pairs at 2.70 Å", "energy_meV_per_magnetic_atom": -32}, {"order": "spins opposed in all of the Mn3–Mn4 pairs at 2.60 Å, none of the Mn11–Mn4 pairs at 2.64 Å, all of the Mn3–Mn7 pairs at 2.65 Å and none of the Mn12–Mn6 pairs at 2.70 Å", "energy_meV_per_magnetic_atom": -27}, {"order": "parallel spins", "energy_meV_per_magnetic_atom": 0}]}, "ground_state": {"method": "r²SCAN", "program": "dft", "energy_above_hull_meV_per_atom": 44}, "notes_on_the_results": {"notes": ["By their coarse meshes of k-points, the list's energies can be several meV off.", "Spins are opposed in all of the Mn3–Mn4 pairs at 2.51 Å and in all of the Mn10–Mn9 pairs at 2.55 Å.", "This is the lowest state found from 49 collinear starts. The list's distances and energies, per Mn, are from rougher runs with fewer k-points, on the structure relaxed from parallel spins. With the two compared states relaxed and with the full k-points, this state lies 50 meV per Mn below parallel spins. The list leaves out further states, from −25 up.", "By our own fit to the orders' energies, the couplings compete. So a non-collinear order, which this search leaves out, is likely to be lower."]}}